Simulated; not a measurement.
{"formula": "In3Te", "space_group": "Imma", "property": "dilute substitutional solute", "of": {"solute": "La"}, "method": {"name": "r²SCAN+rVV10 supercell, relaxed in a fixed cell and corrected for its strain", "program": "dft", "known_error": "In pure non-magnetic metals, plain r²SCAN missed 22 measured heats of solution by 0.13 eV on average and up to 0.5, 32 changes of volume by 0.6 Å³ and up to 3.8, with transition metals' the worst, and 18 bindings with a vacancy by 0.07 eV and up to 0.2, and all three heats at saturation were 0.3 to 0.7 eV too high; no compound was checked."}, "notes": ["One atom of La took the place of one of In or Te in a supercell of 48 atoms that repeats every 11.4 Å, and the atoms were relaxed in the fixed cell. Each of three unlike sites was calculated.", "An element's sites are numbered in the order in which the structure lists them.", "The values leave out spin–orbit coupling."], "caution": "The crystal's structure or ground state is in some doubt; see the notes after the results.", "structure": {"cell": {"a": 8.324, "b": 8.37, "c": 6.52}, "sites": [["In", "4e", 0, 0.25, 0.0958], ["In", "8g", 0.25, 0.0135, 0.25], ["Te", "4e", 0, 0.25, 0.6383]], "relaxed_in": "r²SCAN+rVV10", "starting_structure": "a calculated one from the Alexandria database"}, "values": {"heat_of_solution_from_its_element_eV": null, "heat_of_solution_at_saturation_eV": null, "change_of_volume_Å3_per_solute_atom": null}, "ground_state": {"method": "r²SCAN+rVV10", "program": "dft", "energy_above_hull_meV_per_atom": 54, "magnetic_order": "none"}, "notes_on_the_results": {"notes": ["With the La on In2, a check fails. Of the 31 atoms over 5.2 Å away, it moves 22 by more than the 0.5 Å that is allowed. The largest such move is In's 1.25 Å, so the supercell may be too small for it, or the crystal unstable. With the La on In1, a check fails. Of the 29 atoms over 5.2 Å away, it moves 16 by more than the 0.5 Å that is allowed. The largest such move is In's 0.90 Å, so the supercell may be too small for it, or the crystal unstable. With the La on Te, a check fails. Of the 25 atoms over 5.9 Å away, it moves 9 by more than the 0.5 Å that is allowed. The largest such move is In's 1.76 Å, so the supercell may be too small for it, or the crystal unstable. So the numbers below are only as calculated, and none counts as a value.", "Its heat of solution on In2 is −1.90 eV, counted from double hcp La (space group P6_3/mmc), so dissolving it gives off heat. By these energies the host lies above a mixture of other phases, and so can't grow in equilibrium. The conditions that those would set stand in for its growth, with a chemical potential, counted from the element at 0 K, of 0.00 eV for In. The heat would be −1.72 eV on In1 and −1.00 eV on Te. At saturation the heat on In2 is 1.65 eV, with chemical potentials, counted from the elements at 0 K, of −3.56 eV for La and 0.00 eV for In, in equilibrium with elemental In, solid In₄Te₃ from the Materials Project and solid LaInTe₂ from Alexandria. That heat depends on how stable solid LaInTe₂ really is, for which only a predicted structure was used. The higher the heat at saturation, the less dissolves. The host lies 54 meV per atom above its competing phases of other formulas, and is taken as level with them for the chemical potentials, which is a convention: setting them by the host and some of those phases could move a heat by many times that much.", "With the La on In2, relaxing moves the nearest atoms: 4 In by between 0.01 Å inwards and 1.15 Å outwards; 2 Te by between 0.21 Å inwards and 0.10 Å outwards. The La ends 0.79 Å off the site, and as nearest neighbours has 4 Te at 3.32 to 3.48 Å and 8 In at 3.43 to 3.77 Å. By the cell's stress and the host's bulk modulus, each atom of La would swell the crystal by 11.2 Å³, or 40% of a mean atom's volume. The solute is set against the supercell relaxed without it, which lies 0.11 eV under the undistorted crystal. This state has no moments, and no run started with one on the solute.", "No site between the atoms was calculated. Each cell was relaxed again after the La had been pushed 0.3 Å off its place, so that no symmetry could hold it. That lowered the cell's energy by 0.53 eV for the lone La on In1 and 0.18 eV for the lone La on Te, and the results above are for those forms. A lower form may still have been missed. Zero-point motion and the entropy of vibrations are left out.", "The remaining notes are on the crystal's structure and ground state.", "The crystal's relaxation moved far from the starting structure.", "The crystal's relaxation began in space group Pnma with 16 atoms in the primitive cell, and ended within 0.03 Å of the higher symmetry of space group Imma."]}, "run_times": {"this_property": ["Choice of a supercell: 3 s on 16 vCPUs (AMD EPYC).", "r²SCAN+rVV10 single point (8 atoms, 750 k-points): 32 s on 4 vCPUs (AMD EPYC).", "r²SCAN+rVV10 single point, 12 runs: from 13 s (8 atoms, 750 k-points) to 9.9 min (48 atoms, 5×5×5 k-mesh) on 16 vCPUs, summing to 68 min.", "r²SCAN+rVV10 relaxation in a fixed cell, 11 runs (48 atoms, 18 k-points): from 62 s (10 steps) to 6.8 min (20 steps) on 16 vCPUs, summing to 34 min.", "Together these used 27 vCPU-hours.", "Its runs, timed or not, include those on the perfect crystal, but not any shared ones behind its elements' energies and its competing phases."]}}